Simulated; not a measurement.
{"formula": "Ca2TiSn2O8", "space_group": "C2/m", "property": "phonon spectrum", "method": {"name": "harmonic phonons by finite displacements in r²SCAN", "program": "The DFT code for the forces and phonopy 4.13 for the interpolation, with our own scripts for the force constants and sums", "known_error": "In our tests of r²SCAN on insulators without moments, the highest optical frequency at Γ, without any longitudinal shift, was typically 1.3% from the measured one (91 crystals) and the entropy at 298 K 1.2% (62), with nine in ten within about 6 and 4%, but one soft polar mode was 30% too low."}, "notes": ["The force constants are from frozen waves at 6 distinct wavevectors, on a superlattice that is at least 10 Å across.", "The LO–TO splitting is from Born charges and ε∞ found by perturbation theory with r²SCAN.", "The optical frequencies at Γ are without the shift of the longitudinal modes.", "The sums over the modes are given whether or not the crystal survives to each temperature, and leave out anharmonicity and thermal expansion.", "An instability between the calculated wavevectors could be missed, as could a weak one to a uniform strain.", "The Debye temperature is that of a Debye spectrum with the same mean frequency, and can lie far from the usual one, which rests on the sound waves.", "The dispersion's lines are in the reciprocal axes of the conventional cell, and run from Γ up to the wave that doubles the primitive cell. A point with * is interpolated, which is least sure for the lowest branches, and can make a real mode imaginary. At ζ = 0 the longitudinal modes have their shift for that direction.", "Wavevectors q are in the reciprocal axes of the conventional cell.", "The values leave out spin–orbit coupling.", "The remaining notes are on the crystal's structure and ground state.", "In a wide-gap oxide of Ti, V, Nb, Ta, Mo or W, the gap in r²SCAN is typically 0 to 15% below the measured edge of absorption, by our tests."], "values": {"has_imaginary_modes": false, "highest_frequency_cm-1": 689, "optical_frequencies_at_gamma_cm-1": [121, 123, 162, 168, 192, 196, 210, 231, 234, 242, 245, 252, 285, 299, 300, 315, 316, 363, 376, 390, 403, 410, 442, 446, 468, 475, 489, 501, 506, 537, 558, 561, 572, 584, 635, 652], "highest_longitudinal_frequency_at_gamma_cm-1": 689, "frequencies_at_zone_boundary_cm-1": {"q = (1, 0, 0)": [60, 63, 104, 127, 149, 159, 173, 176, 188, 193, 213, 223, 248, 261, 274, 277, 292, 295, 318, 318, 365, 386, 398, 406, 420, 429, 439, 472, 502, 504, 504, 515, 539, 562, 569, 596, 641, 659, 664], "q = (1/2, 1/2, 1/2)": [64, 96, 111, 115, 143, 150, 163, 167, 190, 203, 224, 226, 246, 271, 274, 283, 285, 288, 309, 343, 352, 385, 403, 421, 430, 453, 459, 469, 493, 494, 518, 526, 538, 560, 584, 588, 636, 638, 663], "q = (1/2, 1/2, 0)": [83, 85, 97, 116, 134, 163, 172, 180, 203, 205, 219, 221, 242, 252, 265, 270, 283, 289, 303, 346, 368, 392, 405, 407, 422, 446, 460, 481, 481, 504, 527, 533, 540, 562, 584, 617, 619, 634, 661], "q = (1, 0, 1/2)": [85, 87, 103, 117, 130, 142, 165, 176, 184, 192, 202, 236, 252, 254, 267, 297, 307, 313, 326, 342, 367, 377, 384, 424, 425, 426, 463, 470, 492, 507, 516, 533, 536, 553, 583, 597, 601, 663, 677], "q = (0, 0, 1/2)": [87, 99, 111, 112, 116, 149, 152, 168, 175, 218, 221, 237, 246, 260, 275, 279, 301, 307, 314, 343, 364, 368, 388, 419, 420, 433, 464, 490, 506, 515, 524, 526, 526, 540, 592, 597, 611, 647, 660]}, "dispersion_cm-1": {"(ζ, 0, 0)": {"ζ = 0": [0, 0, 0, 121, 128, 162, 169, 192, 202, 210, 233, 234, 245, 252, 281, 285, 299, 304, 316, 347, 363, 376, 390, 403, 410, 442, 446, 468, 489, 496, 506, 519, 555, 558, 561, 584, 635, 652, 670], "ζ = 1/2*": [42, 44, 88, 124, 125, 161, 171, 185, 194, 211, 212, 229, 239, 265, 277, 284, 293, 300, 317, 330, 364, 383, 395, 404, 413, 436, 441, 472, 497, 499, 505, 515, 551, 557, 565, 590, 639, 655, 668], "ζ = 1": [60, 63, 104, 127, 149, 159, 173, 176, 188, 193, 213, 223, 248, 261, 274, 277, 292, 295, 318, 318, 365, 386, 398, 406, 420, 429, 439, 472, 502, 504, 504, 515, 539, 562, 569, 596, 641, 659, 664]}, "(0, ζ, 0)": {"ζ = 0": [0, 0, 0, 121, 123, 163, 169, 192, 196, 210, 231, 234, 242, 245, 252, 285, 299, 300, 315, 327, 363, 376, 403, 404, 442, 446, 468, 475, 489, 501, 506, 537, 558, 561, 572, 582, 635, 652, 667], "ζ = 1/2*": [73, 88, 96, 123, 141, 149, 173, 185, 202, 206, 211, 225, 235, 262, 266, 271, 279, 292, 304, 345, 367, 390, 406, 409, 422, 448, 464, 465, 494, 511, 524, 528, 540, 562, 586, 608, 625, 634, 663], "ζ = 1": [60, 63, 104, 127, 149, 159, 173, 176, 188, 193, 213, 223, 248, 261, 274, 277, 292, 295, 318, 318, 365, 386, 398, 406, 420, 429, 439, 472, 502, 504, 504, 515, 539, 562, 569, 596, 641, 659, 664]}, "(0, 0, ζ)": {"ζ = 0": [0, 0, 0, 121, 135, 162, 169, 192, 196, 210, 234, 235, 245, 252, 283, 285, 299, 300, 316, 363, 376, 390, 402, 410, 438, 442, 446, 468, 481, 489, 506, 533, 558, 561, 571, 584, 635, 652, 669], "ζ = 1/4*": [57, 60, 98, 120, 123, 135, 163, 171, 181, 222, 231, 242, 256, 259, 264, 289, 293, 313, 315, 338, 378, 392, 392, 408, 424, 438, 460, 475, 494, 497, 514, 530, 542, 555, 577, 591, 632, 650, 662], "ζ = 1/2": [87, 99, 111, 112, 116, 149, 152, 168, 175, 218, 221, 237, 246, 260, 275, 279, 301, 307, 314, 343, 364, 368, 388, 419, 420, 433, 464, 490, 506, 515, 524, 526, 526, 540, 592, 597, 611, 647, 660]}}, "density_of_states": {"bin_width_cm-1": 40, "percent_of_modes": [0, 3, 6, 7, 7, 8, 9, 8, 5, 6, 7, 7, 7, 6, 6, 4, 5, 0]}, "mean_frequency_cm-1": 353, "mean_frequency_by_element_cm-1": {"Ca": 219, "Ti": 283, "Sn": 204, "O": 432}, "debye_temperature_of_the_mean_frequency_K": 676, "widest_gap_cm-1": 0, "zero_point_energy_meV_per_atom": 65.6, "vibrational_free_energy_meV_per_atom": {"50 K": 65, "100 K": 64, "200 K": 56, "298 K": 40, "600 K": -44, "1000 K": -211}, "vibrational_entropy_J_per_K_mol_atoms": {"50 K": 1.0, "100 K": 4.2, "200 K": 11.8, "298 K": 18.7, "600 K": 33.8, "1000 K": 46.0}, "isochoric_heat_capacity_J_per_K_mol_atoms": {"50 K": 2.4, "100 K": 7.2, "200 K": 15.1, "298 K": 19.2, "600 K": 23.2, "1000 K": 24.3}, "isochoric_specific_heat_at_298_K_J_per_g_K": 0.507, "mean_on_site_force_constant_N_per_m": {"Ca": 128, "Ti": 292, "Sn": 429, "O": 196}, "rms_displacement_along_one_axis_at_298_K_Å": {"Ca": 0.081, "Ti": 0.079, "Sn": 0.068, "O": 0.081}, "rms_displacement_along_one_axis_at_0_K_Å": {"Ca": 0.047, "Ti": 0.042, "Sn": 0.032, "O": 0.055}, "rms_displacement_by_axis_at_298_K_Å": {"Ca": {"a": 0.075, "b": 0.077, "c": 0.089}, "Ti": {"a": 0.081, "b": 0.078, "c": 0.067}, "Sn": {"a": 0.075, "b": 0.059, "c": 0.069}, "O": {"a": 0.08, "b": 0.078, "c": 0.084}}}, "structure": {"cell": {"a": 11.23, "b": 6.349, "c": 5.152, "beta": 109.79}, "sites": [["Ca", "4i", 0.2783, 0, 0.8528], ["Ti", "2a", 0, 0, 0], ["Sn", "4h", 0, 0.2609, 0.5], ["O", "4i", 0.1, 0, 0.4041], ["O", "4i", 0.3892, 0, 0.5514], ["O", "8j", 0.1064, 0.2138, 0.9076]], "relaxed_in": "r²SCAN", "starting_structure": "a calculated one from the Open Quantum Materials Database"}, "ground_state": {"method": "r²SCAN", "program": "dft", "energy_above_hull_meV_per_atom": 63, "magnetic_order": "none"}, "notes_on_the_results": {"notes": ["The zone's boundary is listed only where a wave doubles the cell. The softest mode there has 58% of its kinetic energy on Sn, 22% on O and 14% on Ti, and moves the atoms mostly along c. Ti moves furthest.", "The spectrum has no gap wider than 6 cm⁻¹."]}, "run_times": {"this_property": ["r²SCAN single point, 27 runs (13 atoms, 128 k-points): 20 to 31 s each on 4 vCPUs (AMD EPYC), summing to 12 min.", "r²SCAN single point, 79 runs (26 atoms, 64 k-points): 10 to 20 s each on 16 vCPUs (AMD EPYC), summing to 21 min.", "r²SCAN DFPT permittivity and Born charges with their ground state (13 atoms, 60 k-points, further k-points of its own for the field's response): 14 s on 16 vCPUs (AMD EPYC).", "phonopy, phonon spectrum and thermal properties from given force constants (13 atoms): 6 s on 4 vCPUs (AMD EPYC).", "phonopy, phonon density of states from given force constants (13 atoms): 7 s on 4 vCPUs (Intel Xeon).", "phonopy, phonon dispersion from given force constants (13 atoms): 2 s on 4 vCPUs (AMD EPYC).", "Together these used 6.6 vCPU-hours."]}}